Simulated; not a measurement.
{"formula": "KRaEuWO6", "space_group": "F-43m", "property": "Mössbauer parameters", "of": {"nucleus": "151Eu"}, "method": {"name": "r²SCAN", "program": "dft", "known_error": "In our tests its isomer shifts missed 26 measured ones by 1.3 mm/s on average, of a range of 14."}, "notes": ["The parameters are for atoms at rest. Velocities are for the γ ray of 21.54 keV. The coupling is eQVzz, for the ground level's tabulated quadrupole moment Q of +903 mb (Stone, IAEA, INDC(NDS)-0833, 2021).", "The isomer shift is against EuF₃, from the density at the nucleus by a straight line that is fitted to the measured shifts of 26 sites. It spreads the shifts of Eu(II) about half as widely again as they are measured. For Eu(III) it has held only in oxides and a fluoride. Beside Cl and Br, r²SCAN left that ion partly divalent, and its shift 4 mm/s too low. We haven't compared this nucleus's calculated couplings with measured ones.", "Spin–orbit coupling is left out, which can move the gradients at and beside Eu and W. In our tests it moved some heavy elements' by next to nothing, and Bi's in Bi₂Se₃ by over half.", "The gradients are those of the magnetic state, whose order, uneven filling of the orbitals or slight distortion can give a site a gradient or an asymmetry that the structure's symmetry forbids.", "The remaining notes are on the crystal's structure and ground state.", "Nearly all the compounds of Ra from which the hull is built are copies of like elements' compounds, so a missing competing phase is likelier than usual.", "r²SCAN puts Eu's filled 4f levels too high, which narrows the gap of a compound of divalent Eu or closes it, and its volume can be 5% too small. It also binds trivalent Eu too weakly, by about 0.6 eV for each Eu atom beyond its usual error, in our test against measurement.", "Beside the open 4f shell of trivalent Ce, Eu or Yb, the gap in r²SCAN usually opens at the 4f levels, and was 4 to 8 times too narrow in our tests on five oxides.", "r²SCAN can choose the wrong magnetic order, or give one to a crystal that really has none."], "caution": "The crystal's structure or ground state is in some doubt; see the notes after the results.", "structure": {"cell": {"a": 8.468}, "sites": [["K", "4a", 0, 0, 0], ["Ra", "4b", 0.5, 0.5, 0.5], ["Eu", "4c", 0.25, 0.25, 0.25], ["W", "4d", 0.75, 0.75, 0.75], ["O", "24g", 0.5222, 0.25, 0.25]], "relaxed_in": "r²SCAN", "starting_structure": "a guess, made by putting other elements into another crystal's structure, with its cell estimated from like compounds, by learned potentials and a fit to DFT's volumes"}, "values": {"sites": {"Eu": {"isomer_shift_mm_per_s": 2.3, "quadrupole_coupling_mm_per_s": null}}}, "ground_state": {"method": "r²SCAN", "program": "dft", "energy_above_hull_meV_per_atom": 1, "magnetic_order": "ferromagnetic", "kind_of_order_is_decided_in_this_method": false}, "notes_on_the_results": {"notes": ["At Eu the calculation gives a quadrupole coupling eQVzz of +0.07 mm/s, from Vzz = +0.056 along ⟨111⟩ and η = 0, with Vzz in 10²¹ V/m².", "No quadrupole coupling is given as a value, since the f shell isn't half full, and this calculation can't be relied on for which of its orbitals are filled.", "No hyperfine field is given, since in our tests at Eu and Gd its contact part was 3 to 8 times the whole measured field.", "The structure's symmetry would allow no gradient at Eu, but the calculated crystal lies slightly off that symmetry, by too little to be shown.", "The remaining notes are on the crystal's structure and ground state.", "Its Eu has a moment of about 6 μB, which marks it as trivalent, or nearly so. The real trivalent ion has no moment in its ground state, since its orbital moment, which is left out here, cancels its spin. r²SCAN also puts its one empty majority-spin 4f level at or just above the Fermi level, which closes any real gap or makes it far too narrow.", "The magnetic order is undecided, since the lowest states are too close to rank with confidence.", "A distortion to a lower symmetry strains the crystal by up to 0.4%, which is averaged out in the structure that is given."]}, "run_times": {"this_property": ["r²SCAN single point with electric field gradients (10 atoms, 7×7×7 k-mesh, spin-polarised): 2.1 min on 4 vCPUs (Intel Xeon)."]}}